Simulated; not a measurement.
{"material": "amorphous SiO₂/largely crystalline HfO₂ with an oxide layer of 75% Zr and 25% Ca", "family": "dipole layers between amorphous silica and largely crystalline hafnia", "design": {"dopant": "Zr", "codopant": "Ca", "share": 25}, "added_cations_1e14_per_cm2": {"Ca": 1.81, "Zr": 5.44}, "method": "Learned potentials made this structure. NEP89 quenched the two films, and PET-MAD relaxed them, and then, with every mass set to 25 u, melted the middle of the stack at 5000 K, held it at 3200 K for 4.5 ps, cooled it to 1400 K in 9 ps and then to 100 K, and relaxed it. r²SCAN at 500 eV (PAW, Γ point, dipole correction) then relaxed it for up to 12 steps, towards 0.12 eV/Å. Atoms tagged 0 stayed where the potentials put them, and those tagged 2 moved as one body. The undoped stacks' and crystalline oxides' values were calculated beforehand in the DFT code, with the same PAW files. A threshold shift is the vacuum step of a blank, which is the same stack with a layer of HfO₂, less this stack's.", "check_against_measurements": "This method missed its check: for six elements, differences between mean shifts were 0.32 V off, where 0.25 was allowed and predicting no change gives 0.44. That supports a large change's direction, and not its size. The other quantities are unchecked. No measured shift was compared for Ca. No measured shift was compared for Zr.", "limits": "There is no silicon channel, gate metal or fixed charge, and the layer was put at the interface by hand. The potentials have no explicit long-range electrostatics. PET-MAD's energies favour large dipoles more than r²SCAN's do, so it probably exaggerates differences between layers. The slab's free faces can set its gap. The melt's height is fixed by an assumed volume for each oxide, which the added thickness mostly repeats.", "note": "This is one small glass. Its step scatters from glass to glass by 0.6 to 1.2 V, depending on the layer, so only the mean of many is a prediction. A state's shares are as the DFT code divides it among the atoms, and another division would give other shares.", "zero_of_the_shifts": "The blank only adds HfO₂ to HfO₂, which should shift nothing, yet its vacuum step lies 0.26 ± 0.05 V from that of the stack with no layer, for an unknown cause. So the zero of these shifts is unsure by about that much, and those from the blank were mostly more negative than the measured ones.", "threshold_shift_of_all_cells_V": {"mean": -0.308, "standard_error": 0.065, "cells": 126, "mean_from_the_stack_with_no_layer": -0.053}, "r2SCAN": {"vacuum_step_hafnia_less_silica_eV": 0.336, "slab_gap_eV": 3.882, "highest_filled_state_shares": {"Si": 0.0, "O": 0.95, "Hf": 0.04, "Zr": 0.0, "Ca": 0.0}, "lowest_empty_state_shares": {"Si": 0.01, "O": 0.38, "Hf": 0.3, "Zr": 0.3, "Ca": 0.01}, "threshold_shift_V": -0.732, "largest_force_left_eV_per_angstrom": 0.061, "dopants": {"Ca": {"effective_coordination_number": 5.78, "oxygen_bond_angstrom": 2.404, "share_of_its_oxygens_on_Si": 0.36, "share_of_its_oxygens_on_Hf": 0.82}, "Zr": {"effective_coordination_number": 5.29, "oxygen_bond_angstrom": 2.08, "share_of_its_oxygens_on_Si": 0.48, "share_of_its_oxygens_on_Hf": 0.63}}, "Si_O_Si_bridges": 41, "oxygens_on_one_Si": 15, "O_O_bonds": 0}, "structure_from_the_learned_potentials": {"cell_angstrom": [10.5, 10.5, 30.0], "elements": "Si O O Si Si Si Si O O Si Si O Si O O O O O O Si O O Si O O O O Si O Si O Si O O O O O O Si O O O Si O Si O Si Si O Si O Si Si O O Si O O O O O O O Si O Si O O O O O O O O O O Hf O O O O O O Hf Hf O Hf Hf Hf Hf O Hf O O Hf Hf Hf O O O O O O Hf Hf O O O O O O O Hf O O Hf O O O O O Hf O Hf O O O O O O O Hf O Hf O Hf Hf O O O Hf O Hf Hf O O Zr O Zr O O O Ca O Zr O O O O Zr O O Zr Zr O Ca", "tags": "1110011111001010100011011001101010001010101110000111001010011011011101011112112112111111121112112111212211211121221112212111221212211211211122111111111111111111111111", "positions_angstrom": [[10.254, 4.327, 14.243], [3.327, 8.095, 11.4], [4.882, 4.819, 10.465], [3.596, 3.694, 6.592], [5.059, 10.08, 8.412], [8.921, 4.789, 11.625], [2.524, 6.791, 11.858], [1.262, 4.789, 14.494], [8.013, 1.549, 17.762], [1.125, 8.097, 14.124], [6.963, 6.134, 8.18], [6.933, 4.547, 8.47], [8.972, 10.339, 10.937], [4.485, 0.013, 5.202], [7.252, 8.404, 14.157], [4.47, 0.942, 7.716], [5.962, 5.101, 12.931], [0.477, 1.61, 7.859], [4.698, 9.013, 7.264], [1.615, 8.083, 7.051], [3.886, 3.699, 15.169], [10.337, 5.958, 9.272], [4.222, 6.594, 6.545], [10.459, 4.412, 11.226], [8.055, 3.582, 10.973], [10.227, 4.294, 7.201], [6.672, 10.283, 8.579], [4.738, 8.872, 11.323], [2.193, 1.909, 14.098], [5.058, 1.201, 6.199], [9.17, 4.936, 13.211], [3.952, 9.093, 5.801], [9.957, 10.467, 9.669], [4.401, 7.62, 5.264], [2.312, 8.982, 5.842], [0.42, 6.954, 6.979], [1.239, 7.253, 12.73], [8.428, 6.353, 7.477], [5.386, 3.951, 9.152], [5.656, 6.439, 7.288], [9.878, 0.14, 12.239], [4.059, 3.789, 8.14], [3.705, 2.542, 13.975], [4.758, 1.395, 14.302], [7.488, 2.332, 10.089], [4.502, 2.638, 5.748], [7.608, 0.792, 7.68], [0.862, 3.185, 7.676], [8.03, 2.126, 8.551], [7.408, 7.53, 10.823], [10.151, 8.149, 14.826], [0.877, 4.987, 10.044], [9.959, 5.845, 7.718], [2.048, 3.235, 6.576], [8.302, 8.859, 10.99], [10.395, 0.1, 8.113], [6.907, 7.255, 9.328], [1.39, 3.783, 9.103], [3.802, 5.15, 5.944], [4.623, 9.583, 9.869], [4.0, 3.276, 12.535], [8.996, 0.065, 7.251], [9.41, 4.517, 15.614], [4.645, 4.705, 12.095], [0.916, 9.347, 7.852], [8.574, 5.676, 16.576], [5.889, 2.561, 9.835], [5.966, 7.738, 11.612], [6.688, 1.162, 6.364], [2.076, 5.889, 10.601], [2.917, 7.122, 7.46], [8.234, 6.22, 11.284], [0.913, 0.106, 17.613], [7.211, 5.655, 15.409], [10.068, 5.927, 17.42], [6.772, 0.264, 24.798], [4.614, 8.073, 17.029], [5.213, 4.795, 18.037], [8.702, 6.04, 23.158], [9.099, 1.942, 20.114], [2.289, 4.209, 17.42], [9.966, 4.0, 22.417], [2.845, 6.916, 17.47], [9.713, 0.588, 18.64], [5.804, 5.665, 19.912], [3.68, 9.16, 18.509], [3.869, 3.344, 18.694], [2.279, 10.492, 19.111], [0.138, 2.41, 21.392], [5.3, 5.84, 23.668], [9.222, 7.496, 20.942], [5.664, 2.198, 21.766], [1.367, 8.622, 19.473], [3.613, 9.431, 23.626], [5.197, 9.302, 19.982], [10.364, 5.941, 21.716], [7.639, 7.618, 22.452], [6.466, 3.621, 20.24], [6.356, 8.943, 18.051], [3.638, 10.439, 20.752], [6.685, 4.841, 24.642], [1.473, 3.419, 20.115], [0.405, 7.541, 22.922], [5.532, 9.882, 23.608], [2.761, 7.133, 19.557], [6.83, 8.42, 20.689], [7.446, 2.706, 22.708], [6.193, 6.132, 21.866], [4.057, 2.578, 20.568], [3.607, 7.835, 21.266], [2.024, 2.503, 22.543], [9.091, 9.404, 17.575], [2.777, 0.575, 22.37], [6.098, 7.91, 23.778], [4.792, 8.18, 14.871], [8.544, 9.07, 15.597], [3.65, 5.115, 19.993], [6.418, 0.296, 21.991], [4.658, 4.127, 22.645], [7.124, 0.072, 15.657], [3.546, 6.571, 24.17], [2.927, 4.062, 21.655], [10.245, 2.745, 17.629], [8.102, 8.134, 19.028], [8.581, 9.297, 23.069], [9.925, 0.832, 22.513], [9.464, 4.526, 19.916], [8.937, 2.427, 24.747], [4.972, 9.911, 12.488], [1.873, 5.666, 22.135], [4.493, 1.317, 23.194], [8.081, 3.369, 19.154], [4.895, 7.257, 19.081], [8.214, 0.956, 23.628], [7.505, 6.231, 19.165], [10.196, 9.355, 21.771], [8.339, 4.083, 23.843], [9.135, 9.75, 19.999], [0.913, 0.658, 20.431], [5.856, 0.604, 19.408], [2.496, 7.699, 22.926], [1.491, 9.63, 22.674], [5.838, 4.179, 16.201], [0.526, 4.55, 18.608], [4.635, 10.07, 16.376], [1.012, 6.106, 19.774], [6.076, 6.737, 14.145], [4.738, 5.992, 15.742], [0.47, 0.768, 13.726], [10.122, 2.693, 14.194], [7.047, 2.847, 15.253], [9.727, 0.471, 15.295], [1.706, 2.029, 16.5], [7.806, 0.98, 10.922], [6.049, 0.65, 17.437], [7.813, 4.337, 17.354], [3.59, 5.862, 12.675], [1.588, 9.632, 13.936], [2.998, 1.621, 18.181], [5.505, 10.055, 14.427], [8.216, 7.319, 16.786], [5.284, 2.5, 17.354], [2.726, 5.496, 15.79], [8.763, 2.41, 15.923], [2.004, 7.347, 15.248], [0.684, 8.074, 17.247]]}, "structure_after_r2SCAN": {"cell_angstrom": [10.5, 10.5, 30.0], "elements": "Si O O Si Si Si Si O O Si Si O Si O O O O O O Si O O Si O O O O Si O Si O Si O O O O O O Si O O O Si O Si O Si Si O Si O Si Si O O Si O O O O O O O Si O Si O O O O O O O O O O Hf O O O O O O Hf Hf O Hf Hf Hf Hf O Hf O O Hf Hf Hf O O O O O O Hf Hf O O O O O O O Hf O O Hf O O O O O Hf O Hf O O O O O O O Hf O Hf O Hf Hf O O O Hf O Hf Hf O O Zr O Zr O O O Ca O Zr O O O O Zr O O Zr Zr O Ca", "tags": "1110011111001010100011011001101010001010101110000111001010011011011101011112112112111111121112112111212211211121221112212111221212211211211122111111111111111111111111", "positions_angstrom": [[10.143, 4.138, 14.331], [3.312, 8.039, 11.421], [4.84, 4.72, 10.505], [3.596, 3.694, 6.592], [5.059, 10.08, 8.412], [8.894, 4.744, 11.662], [2.507, 6.736, 11.885], [1.138, 4.626, 14.605], [7.866, 1.305, 17.848], [1.068, 7.946, 14.206], [6.963, 6.134, 8.18], [6.933, 4.547, 8.47], [8.966, 10.298, 10.933], [4.485, 0.013, 5.202], [7.156, 8.176, 14.238], [4.47, 0.942, 7.716], [5.902, 4.98, 12.968], [0.477, 1.61, 7.859], [4.698, 9.013, 7.264], [1.615, 8.083, 7.051], [3.803, 3.545, 15.236], [10.324, 5.95, 9.271], [4.222, 6.594, 6.545], [10.435, 4.408, 11.234], [8.035, 3.565, 10.951], [10.227, 4.294, 7.201], [6.672, 10.283, 8.579], [4.72, 8.827, 11.326], [2.097, 1.784, 14.16], [5.058, 1.201, 6.199], [9.108, 4.755, 13.254], [3.952, 9.093, 5.801], [9.952, 10.452, 9.664], [4.401, 7.62, 5.264], [2.312, 8.982, 5.842], [0.42, 6.954, 6.979], [1.225, 7.171, 12.774], [8.428, 6.353, 7.477], [5.382, 3.928, 9.165], [5.656, 6.439, 7.288], [9.865, 0.046, 12.241], [4.059, 3.789, 8.14], [3.614, 2.399, 14.036], [4.65, 1.238, 14.369], [7.482, 2.306, 10.088], [4.502, 2.638, 5.748], [7.608, 0.792, 7.68], [0.862, 3.185, 7.676], [8.03, 2.126, 8.551], [7.397, 7.492, 10.858], [10.074, 7.982, 14.867], [0.855, 4.977, 10.053], [9.959, 5.845, 7.718], [2.048, 3.235, 6.576], [8.293, 8.824, 10.985], [10.395, 0.1, 8.113], [6.936, 7.219, 9.347], [1.39, 3.783, 9.103], [3.802, 5.15, 5.944], [4.615, 9.558, 9.866], [3.925, 3.162, 12.6], [8.996, 0.065, 7.251], [9.263, 4.313, 15.676], [4.583, 4.584, 12.135], [0.916, 9.347, 7.852], [8.441, 5.431, 16.685], [5.886, 2.519, 9.807], [5.939, 7.698, 11.579], [6.688, 1.162, 6.364], [2.053, 5.878, 10.6], [2.917, 7.122, 7.46], [8.22, 6.193, 11.367], [0.752, -0.143, 17.704], [7.059, 5.422, 15.538], [9.925, 5.659, 17.537], [6.523, -0.105, 24.895], [4.457, 7.869, 17.098], [5.048, 4.544, 18.122], [8.453, 5.672, 23.254], [8.905, 1.664, 20.199], [2.149, 3.956, 17.524], [9.717, 3.631, 22.513], [2.691, 6.691, 17.553], [9.549, 0.302, 18.75], [5.605, 5.422, 19.987], [3.574, 8.989, 18.548], [3.734, 3.062, 18.788], [2.119, 10.216, 19.194], [-0.08, 2.042, 21.533], [5.051, 5.472, 23.764], [8.999, 7.151, 21.038], [5.404, 1.866, 21.864], [1.231, 8.331, 19.482], [3.364, 9.063, 23.722], [5.054, 9.068, 20.067], [10.121, 5.57, 21.816], [7.39, 7.25, 22.548], [6.224, 3.336, 20.313], [6.211, 8.688, 18.133], [3.443, 10.095, 20.86], [6.436, 4.473, 24.738], [1.221, 3.106, 20.24], [0.156, 7.172, 23.018], [5.283, 9.514, 23.704], [2.571, 6.811, 19.645], [6.631, 8.072, 20.762], [7.197, 2.338, 22.805], [5.959, 5.779, 21.961], [3.816, 2.246, 20.658], [3.353, 7.457, 21.379], [1.775, 2.135, 22.639], [8.93, 9.174, 17.651], [2.528, 0.206, 22.467], [5.849, 7.542, 23.874], [4.667, 8.007, 14.888], [8.448, 8.87, 15.66], [3.473, 4.794, 20.097], [6.169, -0.073, 22.087], [4.409, 3.758, 22.741], [7.009, -0.149, 15.726], [3.297, 6.203, 24.266], [2.684, 3.709, 21.743], [10.104, 2.481, 17.695], [7.94, 7.835, 19.103], [8.332, 8.929, 23.166], [9.676, 0.463, 22.61], [9.242, 4.259, 19.994], [8.688, 2.059, 24.844], [4.955, 9.847, 12.508], [1.624, 5.298, 22.232], [4.244, 0.949, 23.291], [7.859, 3.085, 19.257], [4.694, 7.018, 19.161], [7.965, 0.587, 23.725], [7.302, 5.949, 19.203], [9.946, 8.982, 21.902], [8.09, 3.714, 23.939], [8.961, 9.44, 20.1], [0.743, 0.352, 20.526], [5.694, 0.373, 19.502], [2.247, 7.33, 23.022], [1.242, 9.262, 22.77], [5.707, 3.96, 16.302], [0.342, 4.236, 18.721], [4.518, 9.869, 16.425], [0.846, 5.794, 19.874], [5.962, 6.547, 14.266], [4.616, 5.838, 15.873], [0.393, 0.614, 13.795], [10.019, 2.509, 14.282], [6.923, 2.629, 15.341], [9.607, 0.27, 15.333], [1.554, 1.76, 16.598], [7.812, 0.952, 10.908], [5.922, 0.408, 17.525], [7.698, 4.062, 17.443], [3.54, 5.759, 12.684], [1.521, 9.491, 14.062], [2.844, 1.36, 18.271], [5.395, 9.886, 14.488], [8.132, 7.088, 16.845], [5.157, 2.249, 17.434], [2.601, 5.289, 15.923], [8.634, 2.19, 16.006], [1.922, 7.157, 15.322], [0.541, 7.813, 17.306]]}, "run_times": ["melt and quench of 2 cells with the learned potential PET-MAD, 64 runs (166 atoms): 1,982 to 6,646 s each on 4 vCPUs (AMD EPYC, Intel Xeon).", "r²SCAN relaxation, 126 runs (166 atoms): 110 to 870 s each on 16 vCPUs (AMD EPYC, Intel Xeon).", "HSE06 single point, 4 runs (166 atoms): 451 to 991 s each on 16 vCPUs (AMD EPYC, Intel Xeon)."]}